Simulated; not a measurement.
{"formula": "ZrPt9In2", "space_group": "P4/mmm", "property": "electric field gradients and quadrupole couplings", "method": {"name": "r²SCAN", "program": "dft", "known_error": "These runs use's own PAW data, which differ from the ground state's."}, "notes": ["The gradients are for atoms at rest. Vzz is the tensor's principal value of largest size. A coupling is the size of eQVzz/h, for the isotope's tabulated quadrupole moment Q (Stone, IAEA, INDC(NDS)-0833, 2021). A site's number counts its element's sites in the structure's order.", "Spin–orbit coupling is left out, which can move the gradients at and beside Pt and In. In our tests it moved some heavy elements' by next to nothing, and Bi's in Bi₂Se₃ by over half."], "caution": "Some of these results are doubtful; see the notes after them.", "structure": {"cell": {"a": 4.023, "c": 12.012}, "sites": [["Zr", "1a", 0, 0, 0], ["Pt", "1c", 0.5, 0.5, 0], ["Pt", "2e", 0, 0.5, 0.5], ["Pt", "2h", 0.5, 0.5, 0.3329], ["Pt", "4i", 0, 0.5, 0.1642], ["In", "2g", 0, 0, 0.3352]], "relaxed_in": "r²SCAN", "starting_structure": "a calculated one from the Alexandria database"}, "values": {"sites": {"Zr": {"Vzz_1e21_V_per_m2": -0.59, "asymmetry": 0.0, "isotope": "91Zr", "quadrupole_coupling_size_MHz": 2.51, "highest_NQR_line_MHz": 0.754}, "Pt1": {"Vzz_1e21_V_per_m2": -11.2, "asymmetry": 0.0, "Vzz_axis": "along c"}, "Pt2": {"Vzz_1e21_V_per_m2": -11.6, "asymmetry": 0.07, "Vzz_axis": "at right angles to c"}, "Pt3": {"Vzz_1e21_V_per_m2": -8.44, "asymmetry": 0.0, "Vzz_axis": "along c"}, "Pt4": {"Vzz_1e21_V_per_m2": -8.98, "asymmetry": 0.02, "Vzz_axis": "at right angles to c"}, "In": {"Vzz_1e21_V_per_m2": 0.7, "asymmetry": 0.0, "isotope": "115In", "quadrupole_coupling_size_MHz": 13.1, "highest_NQR_line_MHz": 2.19}}}, "ground_state": {"method": "r²SCAN", "program": "dft", "energy_above_hull_meV_per_atom": 0, "magnetic_order": "none"}, "notes_on_the_results": {"notes": ["By Löwdin's projections in the DFT code, Pt1's d orbitals hold 8.96 electrons, and dxy + dx²−y² − (dxz + dyz)/2 − dz² is 0.00, with z along the axis of Vzz; Pt2's d orbitals hold 9.03 electrons, and dxy + dx²−y² − (dxz + dyz)/2 − dz² is +0.05, with z along the axis of Vzz; Pt4's d orbitals hold 9.00 electrons, and dxy + dx²−y² − (dxz + dyz)/2 − dz² is +0.04, with z along the axis of Vzz. These counts move charge from anions to cations, so they compare only between sites with like neighbours, and to about 0.03 electron. A positive imbalance makes Vzz more positive, but uneven p orbitals, which aren't counted, often outweigh it.", "The gradient at Pt1, Pt2, Pt3 and Pt4 is what is left of large parts that cancel.", "At Zr and In, a coarser mesh of k-points may change the gradient by up to a quarter, or by 0.04 × 10²¹ V/m² where it is small.", "We haven't compared a gradient at Pt1, Pt2, Pt3 and Pt4 with measurement, so the known error doesn't cover it."]}, "run_times": {"this_property": ["r²SCAN single point with electric field gradients (12 atoms, 968 k-points): 97 s on 4 vCPUs (Intel Xeon).", "r²SCAN single point with electric field gradients on a coarser k-mesh as a check (12 atoms, 432 k-points): 55 s on 4 vCPUs (Intel Xeon).", "r²SCAN single point (12 atoms, 432 k-points): 35 s on 4 vCPUs (AMD EPYC).", "Together these used 12 vCPU-minutes."]}}